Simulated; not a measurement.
{"formula": "K3Mn2F7", "space_group": "I4/mmm", "property": "band gap and magnetic moments under pressure", "method": {"name": "r²SCAN+U (U = 1.7 eV on Mn), from cells of slightly less and more volume with the shape and atoms relaxed, at 0 K", "program": "dft", "known_error": "In our tests of r²SCAN on nine mostly stiff crystals without moments, the gap's dE/d ln V was on average 1.0 eV from the measured one and its dE/dP 7 meV per GPa, though a soft crystal's error per GPa can be many times that, and those tests say nothing of a magnet's slopes."}, "notes": ["The remaining notes are on the crystal's structure and ground state.", "In our tests on five chlorides and bromides, the gap in r²SCAN with a U was up to 1.5 eV too narrow. We have tested no fluoride, whose gap may be several eV too narrow.", "r²SCAN+U can choose the wrong magnetic order, or give one to a crystal that really has none."], "caution": "Some of these results are doubtful; see the notes after them.", "values": {"gap_slope_with_pressure_meV_per_GPa": 8.3, "gap_slope_with_log_volume_eV": -0.46, "least_direct_gap_slope_with_log_volume_eV": -0.47, "log_moment_slope_with_log_volume": 0.06, "hydrostatic_bulk_modulus_GPa": 55.0}, "structure": {"cell": {"a": 4.189, "c": 21.516}, "sites": [["K", "2a", 0, 0, 0], ["K", "4e", 0, 0, 0.1849], ["Mn", "4e", 0, 0, 0.4017], ["F", "2b", 0, 0, 0.5], ["F", "4e", 0, 0, 0.3046], ["F", "8g", 0, 0.5, 0.0962]], "relaxed_in": "r²SCAN+U (U = 1.7 eV on Mn)", "starting_structure": "a calculated one from the Materials Project"}, "ground_state": {"method": "r²SCAN+U", "program": "dft", "energy_above_hull_meV_per_atom": 0, "band_gap_eV": 3.94, "magnetic_order": "antiferromagnetic"}, "notes_on_the_results": {"notes": ["With 2% less and more volume (steps of 0.02 in ln V), and the shape and atoms relaxed, in the same magnetic order, the pressure changes by +1.15 and −1.05 GPa, which is a bulk modulus of 55.0 GPa. Each 1% of volume changes a by 0.33% and c by 0.35%.", "The r²SCAN+U gap changes by +10 meV when squeezed and by −9 meV when stretched, so dE/d ln V is −0.46 eV and dE/dP is 8.3 meV per GPa.", "The least direct gap changes by +10 meV when squeezed and by −9 meV when stretched, so its dE/d ln V is −0.47 eV and its dE/dP is 8.6 meV per GPa.", "The integral of the spin density's size, which is 0.81 μB per atom, changes by −0.11% when squeezed and by +0.11% when stretched, so d ln m/d ln V is 0.06.", "A slope of under 1 eV in the volume is within the method's error, so even its sign is unsure."]}, "run_times": {"this_property": ["r²SCAN+U relaxation in a fixed cell, 6 runs (24 atoms, 100 k-points, spin-polarised): from 17 s (1 step) to 54 s (4 steps) on 16 vCPUs (AMD EPYC), summing to 3.1 min.", "r²SCAN+U single point with band energies, 3 runs (24 atoms, 100 k-points, spin-polarised): from 17 s (bands at 27 k-points) to 30 s (bands at 54 k-points) on 16 vCPUs (AMD EPYC), summing to 71 s.", "Together these used 68 vCPU-minutes."]}}